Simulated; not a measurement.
{"formula": "ScZrIn3", "space_group": "P2_1/c", "property": "relaxed structure and formation energy", "method": {"name": "r²SCAN", "program": "dft", "known_error": "On alloys and other crystals with few anions or none in our tests, it missed measured formation enthalpies by 0.05 eV per atom and volumes by 1.5% on average. Its competing phases and elements may have used any of our builds. Put on one zero, their energies agreed within 0.13 meV per atom in nine of ten, but about one magnetic run in fifty ended in another state."}, "notes": ["A learned potential took the relaxation's first steps, and DFT finished it. No distortion of lower symmetry was looked for, except any that an order of spins or orbitals brings, so the crystal may be unstable against one.", "The hull is built from a list of measured and predicted phases of these elements, in the same method. Most of those were relaxed by a learned potential and then loosely by DFT, which in a few left the potential's cell as it was.", "In our tests the cohesive energies of 22 transition metals missed by 0.4 eV per atom on average, and a compound carries its elements' errors in proportion.", "The states at the Fermi level are averaged over about 0.1 eV.", "A label such as In1 counts that element's sites, in the structure's order.", "The formation energy is relative to hcp Sc (ferromagnetic in r²SCAN, unlike the real metal; the moments lower that metal by about 40 meV per Sc atom), ω-Zr (lower in r²SCAN than its usual form) and tetragonal In.", "Our list of phases has no other structure of this formula, so none was compared."], "values": {"formation_energy_eV_per_atom": -0.405, "energy_above_hull_meV_per_atom": 57, "cohesive_energy_eV_per_atom": 3.79, "band_gap_eV": 0.0, "states_at_fermi_level_per_eV_per_atom": 0.57, "unenhanced_sommerfeld_coefficient_mJ_per_K2_per_mol_of_atoms": 1.34, "density_g_per_cm3": 7.05, "volume_Å3_per_atom": 22.65, "magnetic_order": "none", "dimensions_of_bonding": 3, "is_polar": false, "nearest_neighbours_Å": {"Zr–In": 2.94, "Sc–In": 3.03, "In–In": 3.07}, "neighbours": {"Sc": "9 In at 3.03 to 3.44 Å, 2 Zr at 3.27 and 3.40 Å and 1 Sc at 3.40 Å [cuboctahedron]", "Zr": "9 In at 2.94 to 3.45 Å, 1 Zr at 3.15 Å and 2 Sc at 3.27 and 3.40 Å [cuboctahedron]", "In1": "4 Sc at 3.03 to 3.44 Å, 5 In at 3.07 to 3.40 Å and 3 Zr (1 at 3.11, 1 at 3.12 and 1 at 3.45 Å) [cuboctahedron]", "In2": "6 In at 3.07 to 3.45 Å, 3 Zr (1 at 3.07, 1 at 3.14 and 1 at 3.17 Å) and 3 Sc (1 at 3.16 and 2 at 3.21 Å) [cuboctahedron]", "In3": "3 Zr (1 at 2.94, 1 at 3.02 and 1 at 3.28 Å), 2 Sc at 3.03 and 3.14 Å and 7 In at 3.07 to 3.45 Å [cuboctahedron]"}, "lowest_mixture_of_other_formulas": [{"formula": "ZrIn2", "space_group": "I4_1/amd", "share_of_atoms": 0.6, "formation_energy_eV_per_atom": -0.4, "structure_is_from": "the Materials Project"}, {"formula": "ScIn", "space_group": "P4/mmm", "share_of_atoms": 0.4, "formation_energy_eV_per_atom": -0.556, "structure_is_from": "the Materials Project"}], "energy_above_that_mixture_meV_per_atom": 57}, "structure": {"cell": {"a": 7.714, "b": 6.186, "c": 10.844, "beta": 118.91}, "sites": [["Sc", "4e", 0.1123, 0.1189, 0.1614], ["Zr", "4e", 0.3114, 0.6238, 0.9829], ["In", "4e", 0.091, 0.6232, 0.1593], ["In", "4e", 0.2991, 0.1187, 0.9536], ["In", "4e", 0.4885, 0.6449, 0.7624]], "relaxed_in": "r²SCAN", "before_relaxation": {"source": "a calculated one from the Alexandria database", "space_group": "P2_1/c", "cell": {"a": 7.736, "b": 6.224, "c": 10.854, "beta": 118.74}, "sites": [["Sc", "4e", 0.1105, 0.1197, 0.1603], ["Zr", "4e", 0.3106, 0.6226, 0.9812], ["In", "4e", 0.091, 0.6238, 0.159], ["In", "4e", 0.2996, 0.1179, 0.9531], ["In", "4e", 0.4885, 0.6432, 0.7614]]}}, "notes_on_the_results": {"notes": ["No lower state came from starting with parallel or opposed spins."]}, "run_times": {"relaxation_and_ground_state": ["The learned potential PET-MAD, first guess at the structure, which DFT may not use (20 atoms): 10 s on 4 vCPUs (AMD EPYC).", "r²SCAN single point (20 atoms, 24 k-points, spin-polarised): 55 s on 4 vCPUs (Intel Xeon).", "r²SCAN single point, 12 runs: from 11 s (20 atoms, 72 k-points, light settings) to 1.9 min (40 atoms, 36 k-points, spin-polarised, light settings) on 16 vCPUs, summing to 7.6 min.", "r²SCAN relaxation (20 atoms, 80 k-points, 7 steps): 14 s on 16 vCPUs (AMD EPYC).", "r²SCAN single point with band energies (20 atoms, 100 k-points, bands at 176 k-points): 38 s on 16 vCPUs (Intel Xeon).", "Together these used 2.3 vCPU-hours."]}}